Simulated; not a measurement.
{"formula": "SrSb2", "space_group": "P2_1/m", "property": "electric field gradients and quadrupole couplings", "method": {"name": "r²SCAN+rVV10", "program": "dft", "known_error": "These runs use's own PAW data, which differ from the ground state's."}, "notes": ["The gradients are for atoms at rest. Vzz is the tensor's principal value of largest size. A coupling is the size of eQVzz/h, for the isotope's tabulated quadrupole moment Q (Stone, IAEA, INDC(NDS)-0833, 2021). A site's number counts its element's sites in the structure's order.", "Spin–orbit coupling is left out, which can move the gradients at and beside Sb. In our tests it moved some heavy elements' by next to nothing, and Bi's in Bi₂Se₃ by over half."], "caution": "Some of these results are doubtful; see the notes after them.", "values": {"sites": {"Sr": {"Vzz_1e21_V_per_m2": 1.87, "asymmetry": 0.14, "isotope": "87Sr", "quadrupole_coupling_size_MHz": 13.8, "highest_NQR_line_MHz": 2.29}, "Sb1": {"Vzz_1e21_V_per_m2": -48.5, "asymmetry": 0.0, "Vzz_axis": "at 90° to its shortest bond (to Sb)", "isotope": "121Sb", "quadrupole_coupling_size_MHz": 636, "highest_NQR_line_MHz": 191}, "Sb2": {"Vzz_1e21_V_per_m2": -41.2, "asymmetry": 0.3, "Vzz_axis": "at 90° to its shortest bond (to Sb)", "isotope": "121Sb", "quadrupole_coupling_size_MHz": 541, "highest_NQR_line_MHz": 159}}}, "structure": {"cell": {"a": 4.907, "b": 4.296, "c": 9.225, "beta": 100.89}, "sites": [["Sr", "2e", 0.1014, 0.25, 0.2143], ["Sb", "2e", 0.4372, 0.25, 0.8908], ["Sb", "2e", 0.6883, 0.25, 0.4808]], "relaxed_in": "r²SCAN+rVV10", "starting_structure": "a calculated one from the Materials Project"}, "ground_state": {"method": "r²SCAN+rVV10", "program": "dft", "energy_above_hull_meV_per_atom": 0, "magnetic_order": "none"}, "notes_on_the_results": {"notes": ["By Löwdin's projections in the DFT code, Sb1's p orbital along the axis of Vzz holds 1.48 electrons, and the two across it 0.99 each on average; Sb2's p orbital along the axis of Vzz holds 1.42 electrons, and the two across it 0.99 each on average. These counts move charge from anions to cations, so they compare only between sites with like neighbours, and to about 0.03 electron. In our tests such counts followed large changes of a gradient, but not always those of about 10%.", "At Sr, a coarser mesh of k-points may change the gradient by up to a quarter, or by 0.04 × 10²¹ V/m² where it is small.", "The remaining notes are on the crystal's structure and ground state.", "Learned potentials relaxed some other structures of this formula and put them higher, and DFT didn't calculate them, so one may still be lower.", "The ground state's bands, in r²SCAN+rVV10, touch or overlap only slightly, and that functional can close a real gap."]}, "run_times": {"this_property": ["r²SCAN+rVV10 single point with electric field gradients (6 atoms, 2,156 k-points): 5.7 min on 4 vCPUs (Intel Xeon).", "r²SCAN+rVV10 single point with electric field gradients on a coarser k-mesh as a check (6 atoms, 1,040 k-points): 1.7 min on 4 vCPUs (Intel Xeon).", "r²SCAN+rVV10 single point (6 atoms, 216 k-points): 12 s on 4 vCPUs (AMD EPYC).", "Together these used 30 vCPU-minutes."]}}